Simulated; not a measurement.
{"material": "amorphous Sb₃₁Ge₇S₅₀Se₁₂", "nominal_atomic_percent": {"Ge": 7.0, "S": 50.0, "Sb": 31.0, "Se": 12.0}, "how_its_cells_were_made": "A learned potential (a NEP) cooled 6 melts of about 100 atoms (starting temperature 1200 K) at 0.7 K/ps, under 0.3 GPa, and another, PET-MAD, annealed them. VASP, in r²SCAN+rVV10 without spin, then relaxed each glass's atoms and volume at 0 K. The melts were cooled under a load, which was chosen to bring six trial glasses near their measured densities. So fast a quench leaves more disorder than a real glass has, and the composition may really crystallise or unmix.", "cell": "Number 2 of 6. One cell's values scatter about the glass's.", "atoms_in_the_cell": {"Ge": 7, "S": 51, "Sb": 32, "Se": 12}, "structure": {"method": "A learned potential's quench, last relaxed in r²SCAN+rVV10 by our DFT code.", "cubic_cell_side_angstrom": 14.265, "positions_angstrom": {"Ge": [[6.74, 11.44, 3.79], [9.99, 9.46, 13.87], [11.09, 0.4, 9.93], [5.99, 3.74, 10.26], [10.64, 11.58, 8.3], [14.05, 1.41, 5.01], [6.01, 0.56, 4.7]], "S": [[3.01, 4.68, 3.07], [13.69, 5.98, 2.26], [11.3, 5.91, 4.93], [13.79, 5.72, 12.51], [7.92, 0.68, 1.86], [8.9, 7.87, 0.7], [13.11, 2.4, 13.25], [1.63, 8.92, 2.47], [13.02, 13.9, 10.69], [4.99, 0.41, 6.68], [6.91, 7.31, 12.02], [13.51, 7.58, 7.49], [5.37, 9.69, 3.93], [4.46, 2.14, 9.85], [4.1, 8.76, 10.14], [8.0, 2.82, 10.12], [2.0, 1.4, 4.72], [2.49, 6.41, 0.29], [2.14, 3.84, 12.02], [0.78, 4.91, 5.58], [5.99, 6.08, 1.01], [8.16, 11.22, 2.06], [6.76, 3.41, 6.8], [11.21, 11.05, 0.62], [2.26, 0.32, 12.1], [8.19, 0.33, 5.04], [1.07, 10.86, 6.01], [8.9, 6.24, 7.52], [11.68, 6.44, 9.92], [5.75, 5.89, 4.69], [8.47, 8.08, 4.48], [2.03, 13.81, 7.98], [3.71, 2.57, 0.55], [5.39, 13.16, 3.35], [5.48, 2.32, 3.47], [11.42, 2.59, 9.95], [0.65, 4.79, 9.22], [2.51, 12.15, 2.96], [4.41, 11.4, 12.7], [5.71, 4.03, 12.45], [11.7, 8.49, 12.78], [11.66, 10.89, 6.45], [11.44, 0.17, 1.48], [12.98, 2.8, 3.68], [4.33, 11.03, 7.71], [0.69, 0.62, 1.46], [5.53, 5.66, 9.28], [10.8, 13.81, 7.85], [8.66, 10.48, 12.43], [8.66, 10.63, 8.65], [7.67, 11.38, 5.78]], "Sb": [[7.86, 2.96, 1.03], [10.71, 1.77, 3.74], [13.73, 2.05, 10.89], [6.71, 9.05, 5.91], [11.4, 6.81, 2.62], [2.34, 1.85, 7.15], [10.28, 7.84, 6.17], [9.73, 9.27, 10.5], [13.28, 0.07, 14.04], [1.66, 3.94, 0.18], [14.11, 6.9, 10.13], [13.33, 4.87, 7.32], [3.95, 2.21, 12.39], [2.52, 13.35, 0.78], [2.73, 9.75, 12.01], [0.7, 7.38, 5.45], [3.31, 12.66, 6.15], [4.36, 3.91, 5.01], [4.63, 6.57, 11.39], [11.41, 6.03, 12.33], [0.41, 7.66, 0.73], [10.47, 11.3, 2.94], [8.29, 1.51, 7.21], [8.44, 4.83, 5.56], [0.42, 11.06, 2.42], [9.37, 14.19, 0.03], [2.34, 9.57, 8.02], [4.29, 6.73, 2.71], [13.62, 12.37, 7.01], [6.55, 8.25, 14.26], [3.74, 12.99, 10.92], [7.04, 0.52, 10.27]], "Se": [[1.54, 11.5, 10.53], [9.33, 2.29, 13.28], [11.82, 10.79, 10.19], [3.1, 7.67, 6.41], [13.1, 13.54, 4.72], [10.32, 2.92, 6.34], [13.88, 2.01, 7.33], [9.84, 3.88, 2.52], [5.91, 0.31, 12.64], [9.31, 13.67, 11.11], [11.87, 9.16, 3.7], [0.83, 11.56, 14.11]]}}, "density": {"method": "The volume that VASP's r²SCAN+rVV10 gave after the learned potential's quench.", "known_error": "It was about 4% under the measured density in 32 chalcogenide glasses and films.", "g_per_cm3": 4.0}, "thermal_conductivity": {"method": "Calculated by the harmonic theory of Allen and Feldman, in r²SCAN+rVV10 without spin, by our plane-wave PAW DFT code. That relaxed the cell's atoms again at its volume, to 0.003 eV/Å, and found its force constants by perturbation theory, at 300 eV and Γ. They were interpolated to 4×4×4 wavevectors, with the long-ranged forces of the Born charges. A mode's diffusivity sums its couplings to the others by the heat flux, and we gave that sum's delta function a Gaussian's standard deviation of 0.47 meV, which is four spacings of the lower half of the modes. The modes have Bose–Einstein statistics, and the structure is frozen at every temperature. Anharmonicity, the long free paths of sound waves, any electrons' heat and a film's interfaces are left out.", "known_error": "It usually reads low, and it failed its check on changes. For about 35 chalcogenide glasses and films at room temperature, it gave a median of about 0.75 of the measured value, and 0.6 to 1.15 for eight in ten. Most bulk selenides read about 0.7, as did Ge₂Sb₂Te₅, the best-measured film, while one laboratory's films and two Te-rich glasses mostly read high. It followed the changes among bulk Ge–Ga–Se glasses, but among like tellurides it did worse than assuming none. Other temperatures are unchecked, and many such glasses soften or crystallise below 600 K.", "at_300_k_w_per_m_k": 0.167, "along_x_y_and_z_at_300_k_w_per_m_k": [0.151, 0.19, 0.16], "by_temperature_w_per_m_k": {"100 K": 0.137, "150 K": 0.152, "200 K": 0.16, "250 K": 0.165, "300 K": 0.167, "400 K": 0.17, "500 K": 0.171, "600 K": 0.172}}, "dielectric_response": {"method": "Perturbation theory in r²SCAN+rVV10 by our DFT code, on one shifted k-point, with the ions' part from the harmonic modes at Γ. One soft mode can dominate that part in a cell.", "known_error": "These weren't checked against measurements, and defect levels in a quenched cell's gap can inflate them. In 99 chalcogenide cells the electronic constant was a median 6% above that of a method in VASP, and the static one 9%.", "electronic_dielectric_constant": 7.07, "static_dielectric_constant": 21.5, "mean_born_charges_e": {"Ge": 2.78, "S": -1.85, "Sb": 2.98, "Se": -1.68}}, "run_times": ["r²SCAN+rVV10 relaxation, perturbation theory with a field and Allen–Feldman sums in our DFT code (102 atoms): 761 s on 16 vCPUs (AMD EPYC)."]}